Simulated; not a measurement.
{"formula": "Sc6SiTe3S2", "space_group": "C2/m", "property": "relaxed structure and formation energy", "method": {"name": "r²SCAN", "program": "dft", "known_error": "On compounds other than oxides and halides in our tests, it missed measured formation enthalpies by 0.06 eV per atom and volumes by 1.6% on average. Its competing phases and elements may have used any of our builds. Put on one zero, their energies agreed within 0.13 meV per atom in nine of ten, but about one magnetic run in fifty ended in another state."}, "notes": ["A learned potential took the relaxation's first steps, and DFT finished it. No distortion of lower symmetry was looked for, except any that an order of spins or orbitals brings, so the crystal may be unstable against one.", "The values with spin–orbit coupling rest on a further run, with no atom moved. All the others leave it out.", "The hull is built from a list of measured and predicted phases of these elements, in the same method. Most of those were relaxed by a learned potential and then loosely by DFT, which in a few left the potential's cell as it was.", "In our tests the cohesive energies of 22 transition metals missed by 0.4 eV per atom on average, and a compound carries its elements' errors in proportion.", "The states at the Fermi level are averaged over about 0.1 eV.", "A label such as Sc1 counts that element's sites, in the structure's order.", "The formation energy is relative to hcp Sc (ferromagnetic in r²SCAN, unlike the real metal; the moments lower that metal by about 40 meV per Sc atom), diamond Si, trigonal Te and orthorhombic S₈.", "Our list of phases has no other structure of this formula, so none was compared."], "structure": {"cell": {"a": 6.769, "b": 11.721, "c": 7, "beta": 108.8}, "sites": [["Sc", "4i", 0.2613, 0, 0.7936], ["Sc", "8j", 0.2342, 0.1652, 0.2067], ["Si", "2a", 0, 0, 0], ["Te", "2d", 0, 0.5, 0.5], ["Te", "4h", 0, 0.1672, 0.5], ["S", "4g", 0, 0.3334, 0]], "relaxed_in": "r²SCAN", "before_relaxation": {"source": "a calculated one from the Alexandria database", "space_group": "C2/m", "cell": {"a": 6.761, "b": 11.702, "c": 7.026, "beta": 108.66}, "sites": [["Sc", "4i", 0.2639, 0, 0.795], ["Sc", "8j", 0.2344, 0.1661, 0.2059], ["Si", "2a", 0, 0, 0], ["Te", "2d", 0, 0.5, 0.5], ["Te", "4h", 0, 0.1664, 0.5], ["S", "4g", 0, 0.3334, 0]]}}, "values": {"formation_energy_eV_per_atom": -1.522, "energy_above_hull_meV_per_atom": 22, "cohesive_energy_eV_per_atom": 4.99, "band_gap_eV": 0.0, "states_at_fermi_level_per_eV_per_atom": 0.47, "unenhanced_sommerfeld_coefficient_mJ_per_K2_per_mol_of_atoms": 1.1, "density_g_per_cm3": 4.7, "volume_Å3_per_atom": 21.91, "magnetic_order": "none", "formation_energy_with_spin_orbit_eV_per_atom": -1.518, "band_gap_with_spin_orbit_eV": 0.0, "states_at_fermi_level_with_spin_orbit_per_eV_per_atom": 0.47, "dimensions_of_bonding": 3, "is_polar": false, "nearest_neighbours_Å": {"Sc–Si": 2.62, "Sc–S": 2.65, "Sc–Te": 2.97}, "neighbours": {"Sc1": "1 Si at 2.62 Å, 2 S at 2.65 Å, 3 Te (2 at 2.98 and 1 at 3.00 Å) and 3 Sc (2 at 3.53 and 1 at 3.57 Å)", "Sc2": "1 Si at 2.62 Å, 2 S at 2.65 Å, 3 Te (2 at 2.97 and 1 at 2.99 Å) and 3 Sc (1 at 3.53, 1 at 3.54 and 1 at 3.57 Å)", "Si": "6 Sc at 2.62 Å [octahedron, angles 85 to 95°]", "Te1": "6 Sc (4 at 2.97 and 2 at 3.00 Å)", "Te2": "6 Sc (2 at 2.97, 2 at 2.98 and 2 at 2.99 Å)", "S": "6 Sc at 2.65 Å"}, "lowest_mixture_of_other_formulas": [{"formula": "Sc2TeS", "space_group": "P6_3/mmc", "share_of_atoms": 0.667, "formation_energy_eV_per_atom": -1.759, "structure_is_by_analogy": true}, {"formula": "Sc5Te6", "space_group": "P-3m1", "share_of_atoms": 0.153, "formation_energy_eV_per_atom": -1.433, "structure_is_by_analogy": true}, {"formula": "ScSi", "space_group": "Cmcm", "share_of_atoms": 0.125, "formation_energy_eV_per_atom": -0.87, "structure_is_from": "the Materials Project"}, {"formula": "Sc5Si3", "space_group": "P6_3/mcm", "share_of_atoms": 0.056, "formation_energy_eV_per_atom": -0.81, "structure_is_from": "the Materials Project"}], "energy_above_that_mixture_meV_per_atom": 22}, "notes_on_the_results": {"notes": ["Through its 3 Te and 2 S, each Sc shares edges with 8 Sc, and corners with 9 Sc (Sc–S/Te–Sc 81 to 180°). That count leaves out Si.", "No lower state came from starting with parallel spins."]}, "run_times": {"relaxation_and_ground_state": ["The learned potential PET-MAD, first guess at the structure, which DFT may not use (12 atoms): 12 s on 4 vCPUs (AMD EPYC).", "r²SCAN single point, 2 runs (12 atoms): 16 s (32 k-points, spin-polarised) and 19 s (135 k-points, light settings) on 4 vCPUs (AMD EPYC).", "r²SCAN single point, 3 runs (12 atoms): from 10 s (135 k-points, spin-polarised, light settings) to 13 s (360 k-points) on 16 vCPUs (AMD EPYC), summing to 35 s.", "r²SCAN relaxation (12 atoms, 160 k-points, 4 steps): 14 s on 16 vCPUs (AMD EPYC).", "r²SCAN single point with band energies (12 atoms, 192 k-points, bands at 244 k-points): 26 s on 16 vCPUs (AMD EPYC).", "r²SCAN single point with density of states (12 atoms, 84 k-points, 672-point k-mesh for the density of states): 9 s on 16 vCPUs (AMD EPYC).", "r²SCAN+SOC single point with density of states (12 atoms, 84 k-points, 672-point k-mesh for the density of states): 49 s on 16 vCPUs (AMD EPYC).", "Together these used 39 vCPU-minutes."]}}